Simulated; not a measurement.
{"formula": "Ca4(CN2)N2", "space_group": "Pnma", "property": "point defect", "of": {"defect": "Y on Ca's site", "site": ["Ca", "4c", 0.1403, 0.25, 0.7605]}, "method": {"name": "r²SCAN supercell at one k-point, searched from several starting structures in PBEsol, corrected for its size, and set against HSE06's band edges", "program": "VASP 6.6.1, with our DFT code for the band edges and the permittivity, and pydefect 0.10.1 for the correction"}, "notes": ["This Y has its usual valence at a charge of +1, so at −1 the last electrons may be trapped on the host's atoms beside it. Only the nearest neighbours are listed, so longer bonds may be left out. Where Y has a partly filled d shell, its levels are less sure, since r²SCAN misplaces such a shell. HSE06 often makes so wide a gap too narrow, by a few tenths of an eV or, in the widest, by over 2 eV, so levels may lie further from one edge or both than is given, and one just inside the true gap may be missed. The edges' error also passes into the formation energies of charged states, and of those with a shallow or localised carrier.", "The remaining notes are on the crystal's structure and ground state.", "The gap in r²SCAN is typically 20 to 30% too narrow, by our tests."], "caution": "Some of these results are doubtful; see the notes after them.", "values": {"host_band_gap_eV": 2.79, "stable_charges": null, "transition_levels": [{"charges": "+1/0", "above_valence_band_eV": null, "below_conduction_band_eV": null}], "formation_energy_with_fermi_level_at_valence_band_top_eV": {"+1": -1.18, "0": null}, "formation_energy_with_fermi_level_in_mid_gap_eV": 0.22, "growth_for_these_energies": {"favours_the_defect": "most", "chemical_potentials_from_elements_at_0_K_eV": {"Y": -2.19, "Ca": -0.51}, "in_equilibrium_with": ["solid CaCN₂ from the Materials Project", "solid Ca₂C₃ from our own calculations", "solid YN from the Materials Project"]}}, "structure": {"cell": {"a": 11.414, "b": 3.555, "c": 13.841}, "sites": [["Ca", "4c", 0.1133, 0.25, 0.1718], ["Ca", "4c", 0.1403, 0.25, 0.7605], ["Ca", "4c", 0.3764, 0.25, 0.8845], ["Ca", "4c", 0.3797, 0.25, 0.46], ["C", "4c", 0.3603, 0.25, 0.0873], ["N", "4c", 0.2332, 0.25, 0.3154], ["N", "4c", 0.2672, 0.25, 0.0423], ["N", "4c", 0.4543, 0.25, 0.1318], ["N", "4c", 0.5003, 0.25, 0.6167]], "relaxed_in": "r²SCAN", "starting_structure": "a calculated one from the Materials Project"}, "ground_state": {"method": "r²SCAN", "program": "our DFT code", "energy_above_hull_meV_per_atom": 0, "magnetic_order": "none"}, "notes_on_the_results": {"notes": ["Charges from +1 to −1 were calculated, in a supercell of 108 atoms whose images lie 10.7 Å apart. There, at one mean-value k-point, away from Γ, VASP relaxed 13 defect structures with PBEsol, and then, with r²SCAN, the best at each charge that the defect held. A relaxation stops, often at its first step in the second functional, once it is predicted to gain under 4 meV more in the first or 8 meV in the second, and that gain is counted. One that runs out of steps may have up to 50 meV left. The size correction (after Kumagai and Oba) uses a static permittivity of 14.1 to 16.0 by axis. Of three sites it is on the one that is lowest at a charge of +1, by 0.03 and 0.48 eV in PBEsol. Its other charges were started only there, and on another site its levels may differ. Of the four sites that Ca has, only three were calculated.", "Aligned by the mean electrostatic potential, HSE06's valence-band top lies 0.48 eV below r²SCAN's, and its conduction-band bottom 0.16 eV above r²SCAN's, whose gap is 2.14 eV with the supercell's settings. Unless it is said below, a deep level stays put while those edges move, so its depth changes by that edge's shift.", "The level (+1/0) isn't settled: at a charge of 0, the search for a trapped electron found only one that has at most a quarter of its orbital on any one atom, and whose depth this method can't give. Such a carrier can still be a small polaron that one atom shares with its neighbours. By r²SCAN or r²SCAN+rVV10, with the self-interaction taken out, most that we examined had over two thirds of their orbital on seven atoms.", "At a charge of +1, it has 5 N at 2.18 to 2.70 Å, where Ca had 5 N at 2.33 to 2.74 Å. At a charge of −1, it has 5 N at 2.30 to 2.80 Å and 1 C at 2.50 Å, where Ca had 5 N at 2.33 to 2.74 Å.", "These further numbers aren't settled. A state at a charge of 0 isn't counted, since a carrier might trap itself more deeply. If it is counted, then by r²SCAN's own states, at +1, 0 and −1, the metastable (+1/0) lies 0.30 eV below the conduction-band bottom. At a charge of 0 the search for a trapped electron found one that is bound by 0.69 eV, but only 22% of it lies on its leading atom. The distortion that traps the electron costs 1.35 eV, so that its light would peak at 0.75 eV.", "At a charge of −1, but for the move of the conduction-band bottom to HSE06's, electrons are bound hardly more deeply than in the perfect crystal, if at all, and may lie on the host. So that charge isn't counted. Whether a charge more negative than 0 is stable isn't known, since that turns on an energy that this method can't give.", "These numbers aren't settled, and are only for information. The charges that came out stable are +1 and −1. With the Fermi level at the valence-band top, the formation energy came out at 1.57 eV or less at a charge of 0 and 3.53 eV at −1. A bound isn't a run's energy, but that of the next charge with a weakly bound carrier added. Counted from the valence-band top, the runs put the level (+1/−1) at 2.35 eV.", "N₂ is taken as no richer than at 1000 K and 1 bar, and all else is at 0 K. With the Fermi level less than 1.18 eV above the valence-band top its energy is below zero, so it would form until it had pushed the Fermi level back."], "on_the_method": {"known_error": "Twenty donors' levels were 0.15 eV from measured ones on average, but the seven deeper than 0.1 eV were 0.4 off and the worst 1.4; formation energies were 0.5 eV off for Schottky and Frenkel pairs, nearly all in halides, and a like calculation of neutral oxygen vacancies was 0.8 eV off."}}, "run_times": {"this_property": ["Our DFT code, r²SCAN single point (36 atoms, 20 k-points): 26 s on 4 vCPUs (Intel Xeon Platinum 8259CL).", "Our DFT code, HSE06 single point with band energies (36 atoms, 24 k-points, bands at 1 k-point): 2.7 min on 32 vCPUs (Intel Xeon).", "Our DFT code, r²SCAN single point with band energies (36 atoms, 48 k-points, bands at 4 k-points): 22 s on 4 vCPUs (AMD EPYC 9R45).", "Our DFT code, r²SCAN DFPT Γ-point phonons, permittivity and Born charges with their ground state (36 atoms, 28 k-points, further k-points of its own for the field's response): 89 s on 16 vCPUs (AMD EPYC).", "pydefect, finite-size charge corrections, 18 runs: 2 to 9 s each on 4 vCPUs, summing to 54 s.", "Its runs, timed or not, include those on the perfect crystal, and any on an element, but not those behind its hull of competing phases."]}}